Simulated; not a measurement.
{"formula": "InSiSe3", "space_group": "P-31m", "property": "orbital make-up of the electronic states", "method": {"name": "r²SCAN+rVV10, with Löwdin's projections of the states", "program": "our DFT code", "known_error": "In our tests on 61 crystals, our DFT code and VASP agreed within 0.05 eV on a centre and 1 point on a share nine times in ten, but another choice of orbitals often changes a share by 10 to 60% of itself, and typically moves a centre by 0.1 eV, or by 0.3 for an early metal's d and 0.7 for a metal's p."}, "notes": ["Our DFT code projects the states on free atoms' orbitals, made orthogonal by Löwdin's method, and our own script averages over energy, so counts and shares are approximate.", "A shell's centre is the mean energy of the middle 80% of its filled states, over all its element's atoms, and its marks are the means around their 10% and 90% points. Its count includes its share of the bonds, so a formally empty shell has one too.", "Energies are from the valence-band top, and states are counted down to −17 eV. A shell may have gaps between its marks, so its centre is a mean and needn't be a level. Weight in a distant band can pull a mark far out, and the centre too.", "The shares of the highest filled and the lowest empty state are means over any states that are degenerate with them. Those within 0.3 eV can differ, since a flatter band nearby can outweigh that state.", "The rest of the states lies in shells that aren't named, such as most elements' outer s, or in no orbital, as between the atoms.", "These states are calculated without spin–orbit coupling, which would split In 5p and Se 4p.", "The remaining notes are on the crystal's structure and ground state.", "The gap in r²SCAN+rVV10 is typically 20 to 30% too narrow, by our tests."], "caution": "Some of these results are doubtful; see the notes after them.", "structure": {"cell": {"a": 6.519, "c": 6.788}, "sites": [["In", "2c", "1/3", "2/3", 0], ["Si", "2e", 0, 0, 0.1677], ["Se", "6k", 0.3361, 0, 0.2608]], "relaxed_in": "r²SCAN+rVV10", "starting_structure": "a calculated one, made by putting other elements into a structure from the Materials Project or the Crystallography Open Database and relaxing it with the learned potential PET-OMat"}, "values": {"filled_shells": {"In 5s": {"electrons_per_atom": 1.0, "centre_eV": -5.48, "lower_mark_eV": -10.8, "upper_mark_eV": -2.7}, "In 5p": {"electrons_per_atom": 1.6, "centre_eV": null, "lower_mark_eV": null, "upper_mark_eV": -1.4}, "Si 3p": {"electrons_per_atom": 2.4, "centre_eV": null, "lower_mark_eV": null, "upper_mark_eV": -1.4}, "Se 4p": {"electrons_per_atom": 4.4, "centre_eV": -2.33, "lower_mark_eV": -5.4, "upper_mark_eV": -0.5}}, "shares_within_0.3_eV_of_the_valence_band_top_percent": {"Se 4p": 85, "Si 3p": 7, "In 5p": 1, "In 5s": 1, "the rest": 5}, "shares_within_0.3_eV_of_the_conduction_band_bottom_percent": {"In 5s": 36, "Se 4p": 33, "Si 3p": 3, "In 5p": 1, "the rest": 27}, "shares_of_the_highest_filled_state_percent": {"Se 4p": 78, "Si 3p": 11, "In 5p": 2, "the rest": 9}, "shares_of_the_lowest_empty_state_percent": {"In 5s": 39, "Se 4p": 29, "Si 3p": 4, "the rest": 29}}, "ground_state": {"method": "r²SCAN+rVV10", "program": "our DFT code", "energy_above_hull_meV_per_atom": 0, "magnetic_order": "none"}, "notes_on_the_results": {"notes": ["Part of In 5p lies far down, among the s bands, which pull its lower mark down to −13.3 eV, and can pull its centre too, which comes out at −5.40 eV, so neither is given as a value.", "Part of Si 3p lies far down, among the s bands, which pull its lower mark down to −12.7 eV, and can pull its centre too, which comes out at −5.01 eV, so neither is given as a value.", "At the conduction-band bottom the band is so light that few k-points lie near it, so the shares within 0.3 eV of it may be off by 10 points."]}, "run_times": {"this_property": ["Our DFT code, r²SCAN+rVV10 single point with density of states (10 atoms, 100 k-points, 800-point k-mesh for the density of states): 12 s on 16 vCPUs (Intel Xeon)."]}}